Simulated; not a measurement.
{"formula": "YAgIn", "space_group": "P-6m2", "property": "electric field gradients and quadrupole couplings", "method": {"name": "r²SCAN", "program": "dft", "known_error": "In our tests on 74 crystals, 83 quadrupole couplings of various elements lay typically 10% from the measured ones, and within 25% four times in five, though small ones can be far off."}, "notes": ["The gradients are for atoms at rest. Vzz is the tensor's principal value of largest size. A coupling is the size of eQVzz/h, for the isotope's tabulated quadrupole moment Q (Stone, IAEA, INDC(NDS)-0833, 2021).", "Spin–orbit coupling is left out, which can move the gradients at and beside In. In our tests it moved some heavy elements' by next to nothing, and Bi's in Bi₂Se₃ by over half."], "caution": "Some of these results are doubtful; see the notes after them.", "structure": {"cell": {"a": 4.799, "c": 3.545}, "sites": [["Y", "1a", 0, 0, 0], ["Ag", "1d", "1/3", "2/3", 0.5], ["In", "1f", "2/3", "1/3", 0.5]], "relaxed_in": "r²SCAN", "starting_structure": "a calculated one from the Alexandria database"}, "values": {"sites": {"Y": {"Vzz_1e21_V_per_m2": -3.06, "asymmetry": 0.0}, "Ag": {"Vzz_1e21_V_per_m2": 13.9, "asymmetry": 0.0}, "In": {"Vzz_1e21_V_per_m2": 15.5, "asymmetry": 0.0, "Vzz_axis": "along c", "isotope": "115In", "quadrupole_coupling_size_MHz": 289, "highest_NQR_line_MHz": 48.1}}}, "ground_state": {"method": "r²SCAN", "program": "dft", "energy_above_hull_meV_per_atom": 12, "magnetic_order": "none"}, "notes_on_the_results": {"notes": ["By Löwdin's projections, In's p orbital along the axis of Vzz holds 0.76 electrons, and the two across it 1.00 each on average. These counts move charge from anions to cations, so they compare only between sites with like neighbours, and to about 0.03 electron. In our tests such counts followed large changes of a gradient, but not always those of about 10%.", "At Y and Ag, a coarser mesh of k-points may change the gradient by up to a quarter, or by 0.04 × 10²¹ V/m² where it is small.", "The remaining notes are on the crystal's structure and ground state.", "The crystal lies 12 meV per atom above another structure of this formula, one built by analogy with a form of YAuIn, in space group P-62m."]}, "run_times": {"this_property": ["r²SCAN single point with electric field gradients (3 atoms, 16,928 k-points): 10 s on 16 vCPUs (AMD EPYC).", "r²SCAN single point with electric field gradients (3 atoms, 6,647 k-points): 37 s on 4 vCPUs (Intel Xeon).", "r²SCAN single point (3 atoms, 3,724 k-points): 31 s on 4 vCPUs (Intel Xeon).", "Together these used 7.2 vCPU-minutes."]}}